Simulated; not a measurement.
{"formula": "La3Ir2Ge3", "space_group": "Cmcm", "property": "Mössbauer parameters", "of": {"nucleus": "193Ir"}, "method": {"name": "r²SCAN", "program": "dft", "known_error": "These runs use's own PAW data, which differ from the ground state's."}, "notes": ["Spin–orbit coupling is left out, which can move the gradients at and beside Ir. In our tests it moved some heavy elements' by next to nothing, and Bi's in Bi₂Se₃ by over half."], "values": {"sites": {"Ir": {"isomer_shift_mm_per_s": 0.6, "quadrupole_splitting_mm_per_s": 3.25, "Vzz_1e21_V_per_m2": 21.1, "asymmetry": 0.01, "Vzz_axis": "towards a neighbouring Ge"}}}, "structure": {"cell": {"a": 4.328, "b": 11.377, "c": 14.993}, "sites": [["La", "4c", 0, 0.1486, 0.25], ["La", "8f", 0, 0.4252, 0.1059], ["Ir", "8f", 0, 0.2867, 0.606], ["Ge", "4c", 0, 0.8456, 0.25], ["Ge", "8f", 0, 0.1516, 0.0364]], "relaxed_in": "r²SCAN", "starting_structure": "a calculated one from the Alexandria database"}, "ground_state": {"method": "r²SCAN", "program": "dft", "energy_above_hull_meV_per_atom": 37, "magnetic_order": "none"}, "notes_on_the_results": {"notes": ["The parameters are for atoms at rest. Velocities are for the γ ray of 73 keV. The splitting has the sign of eQVzz, for the ground level's tabulated quadrupole moment Q of +751 mb (Stone, IAEA, INDC(NDS)-0833, 2021).", "By Löwdin's projections in the DFT code, Ir's d orbitals hold 8.04 electrons, and dxy + dx²−y² − (dxz + dyz)/2 − dz² is −0.03, with z along the axis of Vzz. These counts move charge from anions to cations, so they compare only between sites with like neighbours, and to about 0.03 electron. A positive imbalance makes Vzz more positive, but uneven p orbitals, which aren't counted, often outweigh it.", "The isomer shift is against Ir metal, from the density at the nucleus by a straight line that is fitted to the measured shifts of 7 sites. So few sites make the known error itself unsure, and five of them are complex ions, which we calculated in salts of our own choice."]}, "run_times": {"this_property": ["r²SCAN single point with electric field gradients (16 atoms, 480 k-points): 2.4 min on 4 vCPUs (Intel Xeon).", "r²SCAN single point with electric field gradients on a coarser k-mesh as a check (16 atoms, 288 k-points): 2.2 min on 4 vCPUs (Intel Xeon).", "r²SCAN single point (16 atoms, 288 k-points): 25 s on 16 vCPUs (AMD EPYC).", "Together these used 25 vCPU-minutes."]}}